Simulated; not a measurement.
{"material": "amorphous Si₆₅N₁₈C₁₇ at 2.502 g/cm³", "family": "covalent amorphous films", "design": {"base": "Si", "second": "N", "second_percent": 18, "third": "C", "third_percent": 17, "fourth": null, "fourth_percent": 0, "packing": 97}, "nominal_atomic_percent": {"C": 17.0, "N": 18.0, "Si": 65.0}, "method": "One cell of this glass, which learned potentials quenched from the melt and DFT then relaxed. One cell's values scatter about the glass's. Springs hindered gas molecules from forming while it was hot, and where there is Si they also hinder any O from bonding to C or H. The density is an input. So fast a quench leaves far more dangling bonds than a real film has, and the composition may really crystallise or unmix. VASP then calculated the cells in r²SCAN+rVV10 at one k-point, without spin. A cell counts as relaxed if no force is over 0.15 eV/Å. A learned potential proposes how the ions follow a strain or a field, and directions in which it slides are pinned. That can leave one cell's modulus a fifth too high. The moduli are Voigt's averages, an upper bound. Neighbours are counted within 0.4 Å of the sum of their covalent radii but not across four-membered rings, and their means are over the atoms other than hydrogen. The mean bond length averages each kind of bond's median, and leaves out bonds to hydrogen. The formation energy is from the elements' crystals and molecules, whose runs had their own cutoff and k-meshes, with no correction. The electrons' responses are plain r²SCAN's. The spectrum is of independent electrons on a finer mesh, with the empty bands raised by HSE06's shift. The index is at 633 nm, from ε∞ in a finite field, with that spectrum's dispersion. A defect's absorption can pull a cell's index below √ε∞.", "check_against_measurements": {"summary": "Against measurements on deposited films, at their measured densities, this method's mean error, and its root-mean-square error in a change, were: Young's modulus 15% high and 31% (9 cases, and 4 with no value); index 31% high and 76% (10 cases, and 7 with no value); dielectric constant κ 4% low and 23% (13 cases, and 1 with no value). Over amorphous materials of all sorts, they were 1% high and 2% for 50 bond lengths, and 1% high and 13% for 53 coordination numbers. The index did no better than predicting no change. No formation energy or thermal conductivity was compared.", "properties": {"Young's modulus": {"bar": "missed, with an error in a change of 31%, against a bar of 22% and 143% for predicting no change", "least_change_taken_as_resolved": "37%"}, "dielectric constant κ": {"bar": "missed, with an error in a change of 23%, against a bar of 15% and 40% for predicting no change", "least_change_taken_as_resolved": "27%"}, "mean bond length": {"bar": "missed, with an error in a change of 2.7% among films, against a bar of 2% and 22% for predicting no change", "least_change_taken_as_resolved": "4%"}, "mean coordination number": {"bar": "missed, with an error in a change of 13% (15% among films), against a bar of 10% and 69% for predicting no change", "least_change_taken_as_resolved": "17%"}}, "failed": {"refractive index": "an error in a change of 76%, against a bar of 3.5% and 18% for predicting no change"}}, "atoms_in_the_cell": {"C": 17, "N": 18, "Si": 65}, "density_g_per_cm3": 2.502, "youngs_modulus_gpa": 175.17, "mean_coordination": 3.74, "mean_bond_length_angstrom": 2.058, "formation_energy_ev_per_atom": -0.084, "pressure_gpa": -7.039, "bulk_modulus_gpa": 92.709, "shear_modulus_gpa": 73.906, "electronic_dielectric_constant": 10.211, "hse06_gap_between_levels_at_gamma_ev": 1.052, "failures": [], "structure_from_the_learned_potential": {"cubic_cell_side_angstrom": 11.484, "positions_angstrom": {"C": [[10.802, 0.511, 1.387], [9.362, 5.001, 4.332], [11.442, 6.636, 5.198], [0.622, 3.737, 1.978], [0.631, 6.272, 3.798], [7.295, 3.903, 2.168], [1.134, 1.812, 11.057], [6.873, 7.108, 1.313], [3.182, 9.055, 10.445], [5.323, 10.048, 1.035], [2.094, 10.909, 1.164], [6.1, 2.484, 10.798], [1.425, 1.049, 6.557], [6.964, 10.938, 10.136], [9.946, 4.921, 7.534], [0.661, 3.83, 5.406], [7.53, 0.779, 1.399]], "N": [[9.223, 7.757, 2.985], [10.06, 2.001, 6.269], [5.16, 2.521, 2.355], [5.713, 1.132, 8.186], [11.052, 4.508, 10.636], [11.194, 2.479, 8.69], [4.692, 5.386, 2.121], [8.216, 2.632, 8.414], [0.613, 1.379, 3.782], [3.309, 3.517, 0.703], [3.989, 0.449, 10.486], [6.894, 6.303, 3.821], [9.576, 2.498, 2.496], [8.319, 9.329, 0.704], [2.993, 3.823, 3.673], [0.348, 10.267, 10.354], [9.317, 2.382, 10.999], [6.708, 9.177, 3.415]], "Si": [[8.049, 8.538, 7.685], [8.881, 0.7, 6.412], [10.772, 10.607, 2.745], [3.135, 0.806, 5.918], [10.995, 5.011, 0.915], [6.46, 2.774, 3.581], [2.151, 4.019, 6.738], [10.725, 4.985, 5.766], [9.118, 4.154, 2.557], [1.975, 7.512, 3.294], [5.435, 10.358, 2.906], [9.832, 2.998, 7.716], [3.672, 10.554, 0.095], [1.851, 2.68, 1.063], [6.06, 3.613, 5.701], [9.845, 7.526, 10.18], [3.285, 10.697, 4.124], [11.031, 2.776, 10.374], [10.212, 6.61, 3.815], [3.66, 6.792, 1.827], [9.224, 1.493, 1.06], [7.083, 0.572, 3.268], [11.36, 7.46, 0.5], [7.17, 5.551, 9.62], [6.462, 2.402, 1.144], [1.393, 2.114, 8.026], [2.567, 8.657, 5.318], [6.395, 5.557, 2.271], [4.022, 3.807, 2.253], [11.222, 2.079, 2.488], [2.74, 1.718, 9.934], [8.427, 10.889, 8.863], [1.535, 9.768, 2.558], [1.293, 4.4, 3.686], [10.859, 5.618, 9.195], [7.469, 7.705, 2.97], [1.237, 7.026, 8.565], [9.722, 10.462, 5.023], [9.722, 8.862, 1.655], [10.417, 9.777, 9.388], [6.552, 9.108, 9.576], [3.234, 5.993, 7.763], [4.238, 8.033, 6.832], [1.317, 8.724, 10.362], [0.647, 0.031, 0.131], [7.002, 1.957, 7.277], [4.796, 11.282, 7.42], [6.22, 9.545, 6.502], [0.296, 1.932, 5.455], [5.347, 8.156, 1.032], [4.71, 5.532, 9.606], [3.694, 3.171, 5.226], [7.631, 5.398, 5.13], [7.711, 7.73, 11.213], [8.25, 5.966, 7.486], [5.67, 0.846, 9.93], [10.336, 9.324, 7.015], [4.237, 9.351, 8.82], [4.242, 3.434, 10.666], [7.168, 10.639, 0.482], [7.84, 3.15, 10.074], [3.835, 7.304, 10.987], [7.483, 10.193, 4.619], [0.583, 7.876, 6.435], [2.139, 0.84, 2.683]]}}, "structure_relaxed_by_dft": {"cubic_cell_side_angstrom": 11.484, "positions_angstrom": {"C": [[10.818, 0.522, 1.398], [9.335, 4.998, 4.337], [11.405, 6.653, 5.201], [0.633, 3.725, 1.983], [0.622, 6.259, 3.786], [7.291, 3.905, 2.163], [1.145, 1.799, 11.064], [6.875, 7.101, 1.289], [3.187, 9.044, 10.427], [5.325, 10.049, 1.028], [2.085, 10.865, 1.143], [6.093, 2.492, 10.802], [1.439, 1.038, 6.563], [6.964, 10.942, 10.145], [9.947, 4.931, 7.553], [0.643, 3.823, 5.398], [7.53, 0.774, 1.41]], "N": [[9.223, 7.752, 2.965], [10.078, 2.006, 6.277], [5.17, 2.521, 2.369], [5.742, 1.134, 8.191], [11.067, 4.508, 10.641], [11.204, 2.479, 8.697], [4.678, 5.372, 2.157], [8.234, 2.618, 8.408], [0.579, 1.364, 3.8], [3.326, 3.481, 0.721], [3.978, 0.449, 10.478], [6.885, 6.319, 3.807], [9.569, 2.509, 2.496], [8.346, 9.337, 0.694], [2.992, 3.776, 3.703], [0.357, 10.272, 10.344], [9.323, 2.369, 10.997], [6.717, 9.196, 3.377]], "Si": [[8.056, 8.589, 7.696], [8.881, 0.715, 6.409], [10.745, 10.629, 2.757], [3.167, 0.826, 5.945], [11.003, 5.023, 0.916], [6.48, 2.781, 3.585], [2.115, 4.031, 6.749], [10.713, 4.992, 5.766], [9.104, 4.166, 2.58], [1.97, 7.495, 3.305], [5.428, 10.364, 2.881], [9.848, 3.008, 7.718], [3.682, 10.54, 0.086], [1.857, 2.673, 1.063], [6.073, 3.611, 5.696], [9.873, 7.548, 10.164], [3.314, 10.714, 4.159], [11.035, 2.769, 10.386], [10.197, 6.598, 3.811], [3.68, 6.802, 1.854], [9.223, 1.487, 1.069], [7.066, 0.574, 3.272], [11.383, 7.483, 0.499], [7.164, 5.535, 9.639], [6.469, 2.401, 1.146], [1.384, 2.102, 8.041], [2.53, 8.693, 5.289], [6.388, 5.555, 2.262], [4.024, 3.79, 2.281], [11.213, 2.099, 2.496], [2.76, 1.714, 9.945], [8.422, 10.899, 8.869], [1.475, 9.702, 2.476], [1.293, 4.395, 3.697], [10.882, 5.629, 9.194], [7.462, 7.709, 2.942], [1.248, 7.046, 8.544], [9.702, 10.475, 5.031], [9.719, 8.876, 1.659], [10.425, 9.807, 9.386], [6.552, 9.106, 9.595], [3.223, 5.999, 7.729], [4.207, 8.058, 6.818], [1.321, 8.718, 10.353], [0.651, 0.024, 0.117], [7.011, 1.969, 7.279], [4.816, 11.286, 7.432], [6.21, 9.525, 6.474], [0.296, 1.937, 5.473], [5.338, 8.147, 1.001], [4.71, 5.512, 9.576], [3.705, 3.174, 5.27], [7.624, 5.431, 5.121], [7.737, 7.679, 11.174], [8.229, 5.963, 7.504], [5.678, 0.846, 9.941], [10.345, 9.371, 7.03], [4.238, 9.368, 8.815], [4.266, 3.423, 10.673], [7.178, 10.63, 0.488], [7.848, 3.154, 10.071], [3.868, 7.279, 10.958], [7.482, 10.194, 4.597], [0.554, 7.902, 6.42], [2.057, 0.761, 2.75]]}}, "run_times": ["melt and quenches on learned NEPs in LAMMPS, and an anneal on PET-MAD-S 1.6, 6 runs (100 atoms): 5,237 to 6,301 s each on 4 vCPUs (AMD EPYC).", "r²SCAN+rVV10 relaxation in VASP, 6 runs (100 atoms): 277 to 745 s each on 16 vCPUs (AMD EPYC, Intel Xeon).", "r²SCAN response to a field in VASP (100 atoms): 2,091 s on 16 vCPUs (AMD EPYC).", "r²SCAN+rVV10 force constants in VASP (100 atoms): 620 s on 16 vCPUs (AMD EPYC).", "r²SCAN+rVV10 elastic constants in VASP, 6 runs (100 atoms): 648 to 951 s each on 16 vCPUs (AMD EPYC, Intel Xeon).", "HSE06 levels in VASP, 4 runs (100 atoms): 100 to 132 s each on 16 vCPUs (Intel Xeon).", "r²SCAN optical spectrum in VASP, 4 runs (100 atoms): 349 to 559 s each on 16 vCPUs (AMD EPYC, Intel Xeon).", "r²SCAN response to a field in VASP, with no result, 3 runs: 42 to 74 s each on 16 vCPUs (AMD EPYC, Intel Xeon)."]}